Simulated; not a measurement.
{"formula": "Sr2Ni4ZnAs3", "space_group": "P-4m2", "property": "plasma frequency and Fermi velocity", "method": {"name": "r²SCAN", "program": "The DFT code and BoltzTraP2 26.3.1", "known_error": "In our tests on 28 metals, its plasma frequencies missed the measured ones by 13% in the median and were mostly too high, most of all in the magnets Fe and FeSn, at 1.7 and 2.6 times the measured."}, "notes": ["BoltzTraP2 interpolated the bands from 765 irreducible k-points. The sums over the Fermi surface are at 300 K, without spin–orbit coupling. The plasma frequency is Drude's, unscreened. All electrons are taken to have one mean free path λ, which isn't calculated. Correlations that make electrons heavier are left out."], "values": {"plasma_frequency_eV": 3.76, "rms_fermi_velocity_1e5_m_per_s": 4.08, "resistivity_times_mean_free_path_1e-16_ohm_m2": 15.1, "lowest_plasma_frequency_eV": 2.78, "highest_plasma_frequency_eV": 4.16, "resistivity_times_mean_free_path_along_best_axis_1e-16_ohm_m2": 12.2, "resistivity_times_mean_free_path_along_worst_axis_1e-16_ohm_m2": 29.3}, "structure": {"cell": {"a": 4.184, "c": 9.685}, "sites": [["Sr", "2g", 0, 0.5, 0.2472], ["Ni", "1a", 0, 0, 0], ["Ni", "1b", 0.5, 0.5, 0], ["Ni", "2g", 0, 0.5, 0.6221], ["Zn", "1c", 0.5, 0.5, 0.5], ["As", "1d", 0, 0, 0.5], ["As", "2g", 0, 0.5, 0.8727]], "relaxed_in": "r²SCAN", "starting_structure": "a calculated one from the Alexandria database"}, "ground_state": {"method": "r²SCAN", "program": "dft", "energy_above_hull_meV_per_atom": 66, "magnetic_order": "none"}, "notes_on_the_results": {"notes": ["The plasma frequency is 4.16 eV in the ab plane and 2.78 along c, with a root mean square of 3.76. On their own k-mesh, these sums have 0.55 states per eV and atom at the Fermi level.", "The resistivity times λ is 12.2 × 10⁻¹⁶ Ω m² in the ab plane and 29.3 along c, with a harmonic mean of 15.1."]}, "run_times": {"this_property": ["r²SCAN single point with band energies (10 atoms, 256 k-points, bands at 56 k-points): 29 s on 4 vCPUs (AMD EPYC).", "r²SCAN single point with band energies, 6 runs (10 atoms, 256 k-points): from 13 s (bands at 126 k-points) to 38 s (bands at 765 k-points) on 16 vCPUs (AMD EPYC), summing to 2.7 min.", "BoltzTraP2, band interpolation and Boltzmann transport, 4 runs (10 atoms, 7 bands): from 4 s (56 irreducible k-points) to 8 s (765 irreducible k-points) on 4 vCPUs (AMD EPYC), summing to 20 s.", "Together these used 46 vCPU-minutes."]}}